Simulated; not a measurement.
{"formula": "Cu3NbSe2S2", "space_group": "Cmm2", "property": "lattice thermal conductivity", "of": {"temperature_K": 600}, "method": {"name": "the phonons' Boltzmann equation with three-phonon, four-phonon and isotope scattering, and wave-like tunnelling between branches, on forces from r²SCAN", "program": "The DFT code, phono3py 4.13 and FourPhonon 1.3, with our own scripts for the force constants", "known_error": "In our test of r²SCAN near 300 K on 7 crystals with such strongly damped phonons, it was typically a factor of 1.4 from the measured value, and mostly too low."}, "notes": ["Se and S are ordered here on sites with like surroundings, over which a real sample may mix them at random. The conductivity is the ordered model's. Scattering by disorder is left out, so the disordered alloy's may be several times lower, above all where it mixes unlike masses.", "The conductivity is a mean over directions, for the perfect lattice as it is at 0 K, whether or not that survives to this temperature.", "The force constants were fitted to the forces in 178 randomly displaced supercells, with Born charges found by perturbation theory with r²SCAN.", "The strongest bonds set the cubic forces' share, which says little of a loosely held atom.", "The carriers' medians are weighted by the heat that each mode carries, and that of the free path needn't be the product of the other two. These medians follow whichever modes still carry the heat, so more scattering can raise them.", "Branches are counted from the lowest at each wavevector.", "The phonons' mesh has 1,386 wavevectors, and a listed mode's share of the heat is that of all its equivalent wavevectors together. The modes nearest Γ also stand for the longer waves that the mesh misses, so their shares, and those of the lowest frequencies, depend on the mesh. The four-phonon rates are sampled at random, so the lifetime and share of a mode that is scattered mostly that way can be far off.", "Tunnelling between branches is in the conductivity, and is left out of the shares of the heat and of the medians.", "An element's sites are numbered in the order in which the structure lists them.", "Wavevectors q are in the reciprocal axes of the conventional cell.", "The remaining notes are on the crystal's structure and ground state.", "r²SCAN puts Cu's and Ag's filled d levels too high, so such a compound's gap is typically 0.6 to 1.1 eV too narrow, and can close."], "caution": "Some of these results are doubtful; see the notes after them.", "structure": {"cell": {"a": 7.763, "b": 8.004, "c": 5.568}, "sites": [["Cu", "2a", 0, 0, 0], ["Cu", "4c", 0.25, 0.25, 0.4815], ["Nb", "2a", 0, 0, 0.4952], ["Se", "4d", 0.2585, 0, 0.7445], ["S", "4e", 0, 0.2344, 0.2519]], "relaxed_in": "r²SCAN", "starting_structure": "a calculated one from the Materials Project"}, "values": {"conductivity_W_per_m_K": 2.4, "conductivity_by_axis_W_per_m_K": {"a": 2.4, "b": 2.3, "c": 2.4}, "isotopically_pure_conductivity_W_per_m_K": 2.4, "conductivity_in_100_nm_grains_W_per_m_K": 1.6, "conductivity_by_axis_within_one_100_nm_grain_W_per_m_K": {"a": 1.7, "b": 1.6, "c": 1.6}, "frequency_below_which_heat_is_carried_in_100_nm_grains_cm-1": {"50%": 46, "90%": 69}, "percent_of_heat_by_the_lowest_three_branches_in_100_nm_grains": 93, "lattice_thermal_diffusivity_mm2_per_s": 1.3, "isochoric_heat_capacity_MJ_per_m3_K": 1.87, "heat_carriers": {"median_free_path_nm": 36, "median_speed_km_per_s": 2.1, "median_lifetime_ps": 15, "percent_of_heat_capacity_that_carries_half_the_heat": 0.83}, "frequency_below_which_heat_is_carried_cm-1": {"50%": 41, "90%": 65}, "percent_of_heat_by_frequency_cm-1": {"0 to 20": 13, "20 to 30": 20, "30 to 40": 15, "40 to 50": 23, "50 to 60": 14, "60 to 70": 9, "70 to 80": 3, "over 80": 3}, "percent_of_heat_by_branch": {"1": 28, "2": 31, "3": 37, "4": 3, "5": 1, "6": 0, "7 to 24": 1}, "modes_that_carry_the_most_heat": [{"branch": 3, "at": "q = (1/9, 0, 0)", "equivalent_wavevectors": 2, "frequency_cm-1": 19, "speed_km_per_s": 4.0, "lifetime_ps": 79, "percent_of_heat": 3.0}, {"branch": 3, "at": "q = (1/9, 0, 1/11)", "equivalent_wavevectors": 4, "frequency_cm-1": 28, "speed_km_per_s": 3.7, "lifetime_ps": 44, "percent_of_heat": 2.8}, {"branch": 3, "at": "q = (0, 0, 1/11)", "equivalent_wavevectors": 2, "frequency_cm-1": 23, "speed_km_per_s": 4.2, "lifetime_ps": 42, "percent_of_heat": 2.0}, {"branch": 3, "at": "q = (1/9, 1/7, 0)", "equivalent_wavevectors": 4, "frequency_cm-1": 32, "speed_km_per_s": 4.0, "lifetime_ps": 23, "percent_of_heat": 1.9}, {"branch": 3, "at": "q = (0, 1/7, 0)", "equivalent_wavevectors": 2, "frequency_cm-1": 23, "speed_km_per_s": 3.7, "lifetime_ps": 38, "percent_of_heat": 1.7}, {"branch": 3, "at": "q = (1/9, 1/7, 1/11)", "equivalent_wavevectors": 8, "frequency_cm-1": 36, "speed_km_per_s": 3.6, "lifetime_ps": 15, "percent_of_heat": 1.7}, {"branch": 2, "at": "q = (1/9, 1/7, 1/11)", "equivalent_wavevectors": 8, "frequency_cm-1": 24, "speed_km_per_s": 2.7, "lifetime_ps": 26, "percent_of_heat": 1.6}, {"branch": 3, "at": "q = (0, 1/7, 1/11)", "equivalent_wavevectors": 4, "frequency_cm-1": 30, "speed_km_per_s": 3.5, "lifetime_ps": 25, "percent_of_heat": 1.6}], "heat_capacity_weighted_anharmonic_linewidth_percent_of_frequency": 5.9, "that_linewidth_without_four_phonon_scattering_percent": 2.9, "cubic_forces_at_classical_thermal_displacements_percent_of_harmonic": 27, "four_phonon_percent_of_heat_carrying_phonons_scattering": 20, "tunnelling_percent_of_conductivity": 4}, "ground_state": {"method": "r²SCAN", "program": "dft", "energy_above_hull_meV_per_atom": 0, "magnetic_order": "none"}, "notes_on_the_results": {"notes": ["The conductivity would be 27% higher without four-phonon scattering, and unchanged in the relaxation-time approximation.", "Our own correction for the longest sound waves, which phono3py's mesh samples poorly, gives 10% of the conductivity.", "The grains' walls are taken to scatter every phonon. The conductivity in grains includes 0.10 W/(m K) of tunnelling, which was calculated again with the walls' scattering added to the modes' widths. The values by axis within one grain include tunnelling.", "Tunnelling isn't calculated again for the mean values without four-phonon scattering and with one isotope of each element, but is held at 0.10 W/(m K).", "By the fitted force constants, the lowest optical mode at Γ is 81 cm⁻¹, with 69% of its kinetic energy on Cu (41% on Cu2 and 28% on Cu1) and 27% on Se; and the lowest mode of the waves that double the cell, at the zone-boundary point q = (1, 0, 0), is 42 cm⁻¹, with 58% of its kinetic energy on Cu (58% on Cu2), 32% on Se and 10% on S. A mode can be low because its atoms are heavy, so these shares needn't show which atom is held most loosely.", "At 600 K its phonons are strongly damped. Heat then also shifts their frequencies, which is left out, and can change the value by a third or more.", "A separate calculation of its harmonic spectrum, by frozen waves, found no imaginary mode at its own wavevectors."]}, "run_times": {"this_property": ["Drawing of randomly displaced supercells: 2 s on 4 vCPUs (AMD EPYC).", "r²SCAN single point, 88 runs: from 9 s (40 atoms, 9 k-points) to 25 s (40 atoms, 12 k-points) on 16 vCPUs (AMD EPYC), summing to 19 min.", "r²SCAN single point, 94 runs: from 12 s (24 atoms, 9 k-points) to 41 s (32 atoms, 12 k-points) on 4 vCPUs (AMD EPYC), summing to 42 min.", "r²SCAN DFPT permittivity and Born charges with their ground state (8 atoms, 96 k-points, further k-points of its own for the field's response): 21 s on 16 vCPUs (AMD EPYC).", "phono3py and FourPhonon, phonon Boltzmann transport with three-phonon scattering and randomly sampled four-phonon processes, after a fit of force constants to given forces (8 atoms, 1,386 three-phonon q-points): 11 min on 16 vCPUs (AMD EPYC).", "Together these used 11 vCPU-hours."]}}